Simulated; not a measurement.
{"formula": "SrCo2GaN", "space_group": "Cmcm", "property": "relaxed structure and formation energy", "method": {"name": "r²SCAN", "program": "dft", "known_error": "On magnetic metals in our tests, it missed measured formation enthalpies by 0.08 eV per atom and volumes by 2% on average. Its competing phases and elements may have used any of our builds. Put on one zero, their energies agreed within 0.13 meV per atom in nine of ten, but about one magnetic run in fifty ended in another state."}, "notes": ["A learned potential took the relaxation's first steps, and DFT finished it. No distortion of lower symmetry was looked for, except any that an order of spins or orbitals brings, so the crystal may be unstable against one.", "The hull is built from a list of measured and predicted phases of these elements, in the same method. Most of those were relaxed by a learned potential and then loosely by DFT, which in a few left the potential's cell as it was.", "In our tests the cohesive energies of 22 transition metals missed by 0.4 eV per atom on average, and a compound carries its elements' errors in proportion.", "The states at the Fermi level are averaged over about 0.1 eV.", "Our list of phases has no other structure of this formula, so none was compared.", "r²SCAN can give a metal moments that are too large, or that the real one lacks, and can choose the wrong order.", "r²SCAN puts the magnetic metals Cr, Fe and Co too low in energy beside many of their compounds, so this crystal's energy above the hull may be too high."], "values": {"formation_energy_eV_per_atom": -0.342, "energy_above_hull_meV_per_atom": 105, "cohesive_energy_eV_per_atom": 4.12, "band_gap_eV": 0.0, "states_at_fermi_level_per_eV_per_atom": 0.58, "unenhanced_sommerfeld_coefficient_mJ_per_K2_per_mol_of_atoms": 1.36, "density_g_per_cm3": 6.43, "volume_Å3_per_atom": 14.93, "magnetic_order": "antiferromagnetic", "kind_of_order_is_decided_in_this_method": true, "net_moment_μB_per_formula_unit": 0.0, "dimensions_of_bonding": 3, "is_polar": false, "nearest_neighbours_Å": {"Co–N": 1.77, "Co–Ga": 2.49, "Sr–N": 2.69}, "neighbours": {"Sr": "4 N at 2.69 Å, 3 Ga (1 at 3.06 and 2 at 3.12 Å) and 10 Co (4 at 3.17, 4 at 3.27 and 2 at 3.42 Å)", "Co": "1 N at 1.77 Å, 3 Ga (2 at 2.49 and 1 at 2.50 Å), 1 Co at 2.51 Å and 5 Sr (2 at 3.17, 2 at 3.27 and 1 at 3.42 Å) [2 more Co at 3.00 Å]", "Ga": "6 Co (4 at 2.49 and 2 at 2.50 Å) and 3 Sr (1 at 3.06 and 2 at 3.12 Å)", "N": "2 Co at 1.77 Å (180° apart) and 4 Sr at 2.69 Å [NCo₂Sr₄ octahedron, angles 84 to 96°]"}, "shortest_distances_of_other_pairs_Å": {"Sr–Sr": 3.6, "Ga–Ga": 3.99}, "lowest_mixture_of_other_formulas": [{"formula": "Co", "share_of_atoms": 0.343}, {"formula": "Sr3Ga3N5", "space_group": "P-1", "share_of_atoms": 0.314, "formation_energy_eV_per_atom": -0.768, "structure_is_from": "the Materials Project"}, {"formula": "SrGa2", "space_group": "P6/mmm", "share_of_atoms": 0.171, "formation_energy_eV_per_atom": -0.602, "structure_is_from": "the Materials Project"}, {"formula": "SrCoN", "space_group": "P4/mmm", "share_of_atoms": 0.171, "formation_energy_eV_per_atom": -0.595, "structure_is_from": "our own calculations"}], "energy_above_that_mixture_meV_per_atom": 105}, "structure": {"cell": {"a": 4.008, "b": 10.888, "c": 6.845}, "sites": [["Sr", "4c", 0, 0.4487, 0.25], ["Co", "8f", 0, 0.1567, 0.0669], ["Ga", "4c", 0, 0.7294, 0.25], ["N", "4a", 0, 0, 0]], "relaxed_in": "r²SCAN", "before_relaxation": {"source": "a calculated one from the Alexandria database", "space_group": "Cmcm", "cell": {"a": 4.017, "b": 10.799, "c": 6.906}, "sites": [["Sr", "4c", 0, 0.4463, 0.25], ["Co", "8f", 0, 0.1557, 0.0631], ["Ga", "4c", 0, 0.7262, 0.25], ["N", "4a", 0, 0, 0]]}}, "notes_on_the_results": {"notes": ["Through its 4 N, Sr shares edges with 4 Sr, and corners with 4 Sr (Sr–N–Sr 180°). That count leaves out Co and Ga.", "The formation energy is relative to fcc Sr (ferromagnetic in r²SCAN, unlike the real metal; the moments lower that metal by about 8 meV per Sr atom), ferromagnetic fcc Co (lower in r²SCAN than its usual form), α-Ga and N₂ molecules."]}, "run_times": {"relaxation_and_ground_state": ["The learned potential PET-OMat, first guess at the structure, which DFT may not use (10 atoms): 7 s on 4 vCPUs (AMD EPYC).", "r²SCAN single point, 12 runs (10 atoms): from 10 s (72 k-points, spin-polarised) to 42 s (240 k-points, spin-polarised, light settings) on 4 vCPUs (AMD EPYC), summing to 4.4 min.", "r²SCAN single point, 16 runs (spin-polarised): from 10 s (10 atoms, 240 k-points, light settings) to 30 s (20 atoms, 320 k-points) on 16 vCPUs (AMD EPYC), summing to 4.4 min.", "r²SCAN relaxation, 6 runs (spin-polarised): from 15 s (10 atoms, 300 k-points, 4 steps) to 35 s (20 atoms, 150 k-points, 6 steps) on 16 vCPUs (AMD EPYC), summing to 2.3 min.", "r²SCAN single point with band energies (20 atoms, 288 k-points, bands at 150 k-points, spin-polarised): 45 s on 16 vCPUs (AMD EPYC).", "Together these used 2.3 vCPU-hours."]}}